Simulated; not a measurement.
{"formula": "Sr3LaFe4O12", "space_group": "Im-3m", "property": "magnetic ground state among collinear orders", "method": {"name": "r²SCAN+U (U = 2.5 eV on Fe)", "program": "dft", "known_error": "On oxides and halides with a U in our tests, it told rightly whether a magnet has a net moment or is an antiferromagnet in 158 of 184, missed measured ordered moments by 0.3 μB on average, and gave an order to 10 of 11 that really have none. Its competing phases and elements may have used any of our builds. Put on one zero, their energies agreed within 0.13 meV per atom in nine of ten, but about one magnetic run in fifty ended in another state."}, "notes": ["The moments are spins alone, and a site's is that within a sphere whose radius is about 0.4 of its atom's shortest bond.", "The polarisation is averaged over about 0.1 eV."], "caution": "Some of these results are doubtful; see the notes after them.", "values": {"magnetic_order": "ferromagnetic", "kind_of_order_is_decided_in_this_method": true, "net_moment_μB_per_formula_unit": 17.0, "magnetisation_T": 0.85, "site_moments_μB": {"Fe": 3.62, "O": 0.09}, "spin_polarisation_at_fermi_level_percent": 100, "whole_band_gap_of_the_insulating_spin_eV": 1.38, "list_of_orders": [{"order": "parallel spins", "energy_meV_per_magnetic_atom": 0}, {"order": "spins opposed in 1/6 of the Fe–Fe pairs at 3.87 Å and 1/3 at 5.47 Å", "energy_meV_per_magnetic_atom": 10.9}, {"order": "spins opposed in 1/3 of the Fe–Fe pairs at 3.87 Å and half at 5.47 Å", "energy_meV_per_magnetic_atom": 21}, {"order": "spins opposed in 1/3 of the Fe–Fe pairs at 3.87 Å and 2/3 at 5.47 Å", "energy_meV_per_magnetic_atom": 73}, {"order": "spins opposed in all of the Fe–Fe pairs at 3.87 Å and none at 5.47 Å", "energy_meV_per_magnetic_atom": 289}]}, "structure": {"cell": {"a": 7.74}, "sites": [["Sr", "6b", 0, 0.5, 0.5], ["La", "2a", 0, 0, 0], ["Fe", "8c", 0.25, 0.25, 0.25], ["O", "24h", 0, 0.2465, 0.2465]], "relaxed_in": "r²SCAN+U (U = 2.5 eV on Fe)", "starting_structure": "a guess, made by putting other elements into another crystal's structure, and relaxing or resizing it with learned potentials"}, "ground_state": {"method": "r²SCAN+U", "program": "dft", "energy_above_hull_meV_per_atom": 0}, "notes_on_the_results": {"notes": ["By their coarse meshes of k-points, the list's energies can be several meV off.", "The pairs that O bridges at over 140° are Fe–O–Fe at 3.87 Å (178°).", "This is the lowest state found from seven collinear starts. The list's distances and energies, per Fe, are from rougher runs with fewer k-points, on the structure relaxed from parallel spins. With the two compared states relaxed and with the full k-points, the best other state lies 7.8 meV per Fe higher. The best other state turns over less often than the simplest orders do, as with two layers up and two down, or unevenly, as with one spin in four. Against parallel spins, the lowest of the simplest lies at +69 meV per Fe with the full k-points. The list leaves out further states, from +150 up.", "The Fe ions lie on a symmetry axis and, by a rough count from the net moment, may have their d level partly filled, and no run started from a Jahn–Teller distortion that alternates from ion to ion. So r²SCAN+U could have missed a gap that needs such a distortion, or an order of the orbitals or charges.", "The electrons with a U may settle in several states, and this is the lowest that a search found in this cell.", "It is a half-metal, with its gap in the minority spin.", "The crystal comes out as a metal with its U, which suits insulators: a U favours moments, and an order of charges or orbitals that would open a gap can be missed."]}}